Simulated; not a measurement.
{"case": "H as an interstitial at the interface of PtSi(001) on Si(001)", "method": "The results below are calculated by density functional theory, and not measured. Each follows the name of its functional. The learned potential PET-MAD relaxed 355 starting structures. From its lowest, the roomiest holes and displacements of the best, r²SCAN in our DFT code (PAW, 500 eV, Gaussian smearing of 0.1 eV) relaxed 38 to 0.02 eV/Å on a shifted 2×2 k-mesh, and gave the listed sites' values on 4×4. The slab has a dipole correction. Its two ends are held, at the distance that PET-MAD's relaxation or else the clean cell gave, unless r²SCAN's stress across it was over 0.3 GPa and so reset that. HSE06, also in our DFT code, ran on the whole cell at r²SCAN's structures. Its value is its difference from r²SCAN on 2×2, added to r²SCAN's. Taking that on 2×2 with another shift instead moves the energies and shifts that are given by up to 0.01 eV. Band edges are the bulk crystal's in the same functional, placed in the cell by the potential at its atoms. A site has spin only where a moment is given. Nothing has spin–orbit coupling.", "check_against_measurements": "This method failed its check against measurements: r²SCAN missed 14 segregation and partition energies at silicides and germanides by 0.46 eV (root mean square), against 0.28 eV for guessing zero, though nearly all of those rest on one study each and about half weren't at equilibrium. Its shifts at the lowest site missed 22 measured changes in the effective barrier, mostly at unknown densities of dopant, by 0.26 eV, against 0.29 eV for guessing no change, and had the right sign for only 11 of the 15 that were 0.1 eV or more. No measurement tested the segregation energy from the semiconductor's interior, which site is lowest, the barriers themselves, or any value in HSE06 or at the lower density.", "numerical_checks": "In 24 cases at contacts, r²SCAN single points in VASP came within 0.08 eV of our DFT code's for one segregation energy each and any shift, and a finer k-mesh moved those by up to 0.04 eV. A longer search found no lower site for that energy but for a form of Se in Si that only a dense sheet can take. A slab thinner by a fifth moved four dopants' energies at one contact by up to 0.07 eV from the semiconductor's interior and 0.13 eV from the metal's.", "limits": "This is one ordered interface at 0 K, with one dopant atom in each cell. It has no steps, dislocations, vacancies, clusters or second phases, which can dominate a real sample, and nothing tests whether so much of the dopant would dissolve.", "interface": "Calculated figures here are r²SCAN's, unless another method is named. PtSi (MnP type, space group Pnma, with a = 5.61, b = 3.61 and c = 5.95 Å before straining) is laid with its (001) face on Si(001), and its [0 1 0] direction along the semiconductor's [1 0 0]. The semiconductor has r²SCAN's own lattice, and the contact is strained to fit it, by +0.5% along that direction and −3.0% across it. That leaves it under a mean compression of 2.9 GPa, which a relaxed film lacks. That stress raises a dopant's energy inside the contact by about 0.09 eV for each 5 Å³ that it adds, and does the opposite for one that shrinks the crystal. This orientation was picked because it fits a small cell, and needn't be the one in which a real film grows. Inside the contact, atoms have relaxed 0.07 Å (root mean square) off the strained crystal's sites. The Si ends in a plane of 8 Si, with 2 bonds between those atoms. The next plane has 2 Si, and the one over it 6 Si. The bonds from the semiconductor to the contact, up to 1.2 times the sum of the covalent radii, are 10 Si–Si of 2.32 to 2.49 Å and 2 Si–Pt of 2.44 Å. The contact lacks 1 Pt, whose site 2.6 Å over the boundary is empty. The slab has 29 Å of the semiconductor under 15 Å of the contact. The contact's far face is held on the strained crystal's sites, and is bare. Hydrogen closes every bond of the semiconductor's far face. The learned potential PET-MAD searched over where each crystal ends and how the two lie, with single atoms of Pt and Si added or removed, and r²SCAN relaxed 10 of its lowest structures. The lowest of those was taken. Short anneals with that potential then found no lower arrangement of the same atoms. The search may have missed a lower structure, and kept only abrupt ones, so any mixing or further reaction of the two crystals is left out. The structure wasn't compared with a measured one.", "definitions": "The segregation energy is that of the cell with H on the lowest site found at the interface, less that with it on the lowest found in one side's interior, both as an interstitial. It is negative where the dopant prefers the interface, which reaches from about 2.7 Å under the boundary to 3.6 Å over it. The boundary is the height at which Si, below, meets PtSi. The energies in sites count from that lowest site at the interface. Every cell is neutral and has one dopant, so in an interior too the dopants form a sheet. Its carriers can pass to the other side, 1 to 2 nm away, so that reference isn't a bulk crystal's at a set Fermi level. The shift is the doped cell's barrier for electrons less the clean cell's, from the electrostatic potential at the deep atoms of each side, so that it includes any band bending in the first 1 to 2 nm. The barrier for holes changes by as much the other way. A barrier lies between the Fermi level and a band edge of bulk Si, and is negative where the Fermi level is in that band. H was also tried in place of Pt or Si, with DFT only where the potential put that near the lowest. Sites that replace different atoms are compared at the chemical potentials that the crystals Si and PtSi set.", "warnings": ["There is no value at a lower density, so how far the results are from a lone dopant's is untested.", "Some of these results are doubtful; see the notes after them."], "dopant_density_in_1e14_per_cm2": 0.84, "segregation_energy_eV": {"from the interior of Si": {"r2SCAN": -1.54, "HSE06": -1.53}, "from the interior of PtSi": {"r2SCAN": -1.44, "HSE06": -1.49}}, "electron_barrier_shift_eV": {"r2SCAN": -0.02, "HSE06": -0.06}, "lowest_site_at_the_interface": {"relaxed_in": "r2SCAN", "place": "the interface", "sort": "as an interstitial", "height_over_the_boundary_A": 0.2, "neighbours": "1 Si at 1.57 Å and 1 Pt at 2.05 Å"}, "partition_energy_eV": {"inside PtSi less inside Si": {"r2SCAN": -0.09, "HSE06": -0.04}}, "barriers_eV": {"r2SCAN": {"clean": {"for electrons": 0.75, "for holes": 0.03}, "doped": {"for electrons": 0.73, "for holes": 0.05}}, "HSE06": {"clean": {"for electrons": 1.0, "for holes": 0.15}, "doped": {"for electrons": 0.94, "for holes": 0.21}}}, "over_all_sorts_of_site_in_r2SCAN": {"lowest_sort": {"at the interface": "as an interstitial", "inside Si": "as an interstitial", "inside PtSi": "in place of Si"}, "segregation_energy_eV": {"from the interior of Si": -1.54, "from the interior of PtSi": -0.67}, "electron_barrier_shift_eV": -0.02}, "sites": [{"relaxed_in": "r2SCAN", "place": "the interior of Si", "sort": "as an interstitial", "height_over_the_boundary_A": -16.3, "neighbours": "2 Si at 1.61 Å", "counts_as_the_interface": false, "energy_eV": {"r2SCAN": 1.54, "HSE06": 1.53}, "raises_the_upper_ends_levels_against_the_lowers_by_eV": {"r2SCAN": 0.79}}, {"relaxed_in": "r2SCAN", "place": "the interface", "sort": "as an interstitial", "height_over_the_boundary_A": 0.2, "neighbours": "1 Si at 1.57 Å and 1 Pt at 2.05 Å", "counts_as_the_interface": true, "energy_eV": {"r2SCAN": 0.0, "HSE06": 0.0}, "electron_barrier_shift_eV": {"r2SCAN": -0.02, "HSE06": -0.06}}, {"relaxed_in": "r2SCAN", "place": "the interface", "sort": "as an interstitial", "height_over_the_boundary_A": 0.3, "neighbours": "2 Si at 1.63 to 1.71 Å", "counts_as_the_interface": true, "energy_eV": {"r2SCAN": 0.21}, "electron_barrier_shift_eV": {"r2SCAN": -0.08}}, {"relaxed_in": "r2SCAN", "place": "the interface", "sort": "as an interstitial", "height_over_the_boundary_A": 0.3, "neighbours": "1 Si at 1.56 Å and 1 Pt at 2.01 Å", "largest_move_of_another_atom_A": 0.8, "counts_as_the_interface": true, "energy_eV": {"r2SCAN": 0.22}, "electron_barrier_shift_eV": {"r2SCAN": -0.01}}, {"relaxed_in": "r2SCAN", "place": "the interface", "sort": "as an interstitial", "height_over_the_boundary_A": 0.6, "neighbours": "1 Pt at 1.68 Å", "counts_as_the_interface": true, "energy_eV": {"r2SCAN": 0.21}, "electron_barrier_shift_eV": {"r2SCAN": -0.02}}, {"relaxed_in": "r2SCAN", "place": "the interior of PtSi", "sort": "as an interstitial", "height_over_the_boundary_A": 6.6, "neighbours": "2 Pt at 1.74 to 1.80 Å", "counts_as_the_interface": false, "energy_eV": {"r2SCAN": 1.44, "HSE06": 1.49}}, {"relaxed_in": "r2SCAN", "place": "the interior of PtSi", "sort": "as an interstitial", "height_over_the_boundary_A": 6.6, "neighbours": "2 Pt at 1.69 to 1.78 Å", "counts_as_the_interface": false, "energy_eV": {"r2SCAN": 1.53}}, {"relaxed_in": "r2SCAN", "place": "the interior of PtSi", "sort": "in place of Pt", "height_over_the_boundary_A": 7.9, "neighbours": "1 Si at 1.50 Å", "replaces_atom": 253, "moved_off_that_site_A": 1.2, "counts_as_the_interface": false, "energy_eV": {"r2SCAN": 0.71}}, {"relaxed_in": "r2SCAN", "place": "the interior of PtSi", "sort": "in place of Si", "height_over_the_boundary_A": 9.5, "neighbours": "2 Pt at 1.77 to 1.78 Å", "replaces_atom": 242, "moved_off_that_site_A": 1.0, "counts_as_the_interface": false, "energy_eV": {"r2SCAN": 0.67}}], "change_in_an_electrons_potential_energy": {"about": "In r²SCAN, with the dopant on that lowest site: the median over the other atoms in slices of 4 Å, against the deep atoms of Si.", "height_over_the_boundary_A": [-29, -27, -22, -18, -14, -10, -6, -2, 2, 6, 10, 14], "eV": [0.0, 0.0, 0.0, 0.0, 0.0, 0.0, -0.01, -0.02, 0.01, 0.03, 0.02, 0.02]}, "structures": {"about": "Cartesian positions in Å, both relaxed in r²SCAN. The doped one has the lowest site at the interface, and began from PET-MAD's relaxed structure. Atoms count from 1.", "cell": [[7.6993, 7.6993, 0.0], [-7.6993, 7.6993, 0.0], [0.0, 0.0, 58.7705]], "boundary_z": 37.02, "held_atoms": [1, 2, 9, 10, 17, 18, 25, 26, 33, 34, 41, 42, 49, 50, 57, 58, 65, 66, 67, 68, 69, 70, 71, 72, 73, 74, 75, 76, 77, 78, 79, 80, 245, 246, 247, 248, 258, 259, 260, 261, 271, 272, 273, 274, 284, 285, 286, 287, 297, 298, 299, 300, 310, 311, 312, 313], "clean": ["Si 7.388 7.701 7.873", "Si 0.037 1.927 9.159", "Si -5.742 5.777 10.518", "Si -5.779 7.702 11.878", "Si 3.845 11.553 13.239", "Si -3.850 5.779 14.600", "Si -1.925 1.930 15.961", "Si -1.925 3.855 17.322", "Si -0.311 3.851 7.873", "Si 0.037 5.776 9.159", "Si -5.742 9.627 10.518", "Si 1.921 3.853 11.878", "Si -3.854 7.703 13.239", "Si -3.850 9.629 14.600", "Si -1.925 5.780 15.960", "Si -1.925 7.705 17.322", "Si 3.539 11.551 7.873", "Si -3.813 5.776 9.159", "Si -1.892 1.928 10.518", "Si -1.929 3.853 11.878", "Si 7.695 7.703 13.239", "Si -0.001 1.929 14.599", "Si -5.775 5.780 15.960", "Si -5.775 7.705 17.321", "Si -4.161 7.701 7.873", "Si -3.813 9.626 9.159", "Si -1.892 5.777 10.518", "Si -1.929 7.702 11.878", "Si -0.004 3.854 13.239", "Si 0.000 5.779 14.599", "Si 1.924 1.930 15.960", "Si 1.924 3.855 17.322", "Si 3.538 3.851 7.873", "Si 3.886 5.776 9.159", "Si -1.892 9.627 10.518", "Si -1.929 11.552 11.878", "Si -0.004 7.703 13.239", "Si -0.001 9.629 14.599", "Si 1.924 5.780 15.961", "Si 1.924 7.705 17.322", "Si 3.538 7.701 7.873", "Si 3.886 9.626 9.159", "Si -1.892 13.477 10.518", "Si 5.770 7.702 11.878", "Si -0.004 11.553 13.239", "Si -0.001 13.478 14.599", "Si 1.924 9.629 15.960", "Si 1.924 11.555 17.322", "Si -0.311 7.701 7.873", "Si 0.037 9.626 9.159", "Si 1.957 5.777 10.518", "Si 1.921 7.703 11.878", "Si 3.845 3.854 13.239", "Si 3.849 5.779 14.600", "Si -1.925 9.629 15.961", "Si -1.925 11.555 17.322", "Si -0.311 11.551 7.873", "Si 0.037 13.476 9.159", "Si 1.957 9.627 10.518", "Si 1.921 11.552 11.878", "Si 3.845 7.703 13.239", "Si 3.849 9.629 14.600", "Si 5.774 5.780 15.960", "Si 5.774 7.705 17.322", "H 5.915 7.701 7.670", "H -7.444 7.701 6.500", "H 0.256 3.851 6.500", "H -1.784 3.851 7.670", "H -3.594 3.851 6.500", "H 2.065 11.551 7.670", "H -3.594 7.701 6.500", "H -5.634 7.701 7.670", "H 2.065 3.851 7.670", "H -3.594 11.551 6.500", "H 4.105 7.701 6.500", "H 2.065 7.701 7.670", "H 0.256 7.701 6.500", "H -1.784 7.701 7.670", "H 0.256 11.551 6.500", "H -1.784 11.551 7.670", "Si 0.000 0.006 18.683", "Si 0.000 1.931 20.044", "Si -5.773 5.782 21.406", "Si -5.771 7.707 22.766", "Si -3.847 3.858 24.129", "Si -3.846 5.784 25.489", "Si -1.915 1.934 26.848", "Si -1.909 3.861 28.206", "Si 0.001 15.401 29.560", "Si 0.000 3.856 18.683", "Si 0.001 5.781 20.044", "Si 1.926 1.932 21.404", "Si 1.927 3.857 22.764", "Si -3.847 7.709 24.129", "Si -3.844 9.634 25.490", "Si -1.916 5.784 26.846", "Si -1.918 7.703 28.215", "Si 0.007 3.853 29.586", "Si -3.850 3.856 18.682", "Si -3.849 5.780 20.043", "Si -1.924 1.932 21.406", "Si -1.923 3.858 22.767", "Si 0.003 0.008 24.125", "Si 0.005 1.933 25.485", "Si -5.773 5.782 26.847", "Si -5.772 7.709 28.203", "Si 3.857 11.541 29.546", "Si -3.850 7.705 18.682", "Si -3.849 9.631 20.043", "Si -1.925 5.781 21.404", "Si -1.924 7.706 22.765", "Si 0.003 3.859 24.126", "Si 0.006 5.784 25.487", "Si 1.930 1.936 26.847", "Si 1.927 3.855 28.216", "Si -3.851 7.690 29.564", "Si 3.850 3.856 18.683", "Si 3.850 5.782 20.043", "Si -1.925 9.632 21.405", "Si -1.925 11.558 22.765", "Si 0.000 7.708 24.125", "Si -0.004 9.632 25.486", "Si 1.925 5.785 26.858", "Si 1.925 7.717 28.214", "Si 3.853 3.867 29.574", "Si 3.849 7.706 18.683", "Si 3.850 9.631 20.044", "Si 5.774 5.783 21.405", "Si 5.774 7.708 22.768", "Si -0.002 11.558 24.127", "Si 0.000 13.483 25.488", "Si 1.916 9.636 26.847", "Si 1.917 11.558 28.210", "Si 3.849 7.732 29.575", "Si 0.000 7.706 18.683", "Si 0.000 9.631 20.044", "Si 1.926 5.783 21.405", "Si 1.926 7.709 22.766", "Si 3.850 3.858 24.127", "Si 3.846 5.782 25.489", "Si -1.922 9.635 26.859", "Si -1.921 11.568 28.214", "Si 0.005 7.715 29.582", "Si 0.000 11.556 18.683", "Si 0.001 13.481 20.045", "Si 1.926 9.633 21.405", "Si 1.926 11.557 22.768", "Si 3.849 7.710 24.131", "Si 3.851 9.636 25.495", "Si 5.770 5.785 26.845", "Si 5.772 7.707 28.208", "Si -0.003 11.584 29.586", "Si -0.026 1.907 30.930", "Si 1.952 13.450 32.328", "Si -5.702 7.692 33.640", "Si -3.805 3.866 35.079", "Si -3.688 5.878 36.308", "Si 0.020 5.785 30.943", "Si -5.782 9.588 32.236", "Si 1.932 3.808 33.561", "Si -3.766 7.810 35.014", "Si -3.224 9.709 36.348", "Si -3.864 5.743 30.907", "Si 5.778 9.621 32.353", "Si -1.896 3.865 33.688", "Si -7.620 7.648 34.977", "Si 0.213 1.956 36.176", "Si -3.842 9.621 30.907", "Si -1.943 5.735 32.245", "Si -1.926 7.652 33.565", "Si 0.083 3.948 34.993", "Si 0.628 5.841 36.339", "Si 3.851 5.810 30.923", "Si -1.924 9.634 32.275", "Si -1.957 11.607 33.585", "Si -0.029 7.664 34.933", "Si -0.787 9.536 36.165", "Si 3.867 9.655 30.955", "Si 5.760 5.849 32.297", "Si 5.735 7.719 33.777", "Si -0.129 11.524 35.057", "Si -0.045 13.456 36.441", "Si 0.006 9.655 30.932", "Si 1.953 5.812 32.312", "Si 1.931 7.794 33.654", "Si 3.827 3.830 34.933", "Si 3.072 5.700 36.180", "Si 0.013 13.511 30.965", "Si 1.931 9.691 32.297", "Si 1.902 11.555 33.764", "Si 3.755 7.747 35.186", "Si 3.790 9.749 36.647", "Pt 0.093 6.270 38.673", "Pt 3.129 5.503 41.977", "Pt -2.775 11.153 42.594", "Pt 1.738 3.977 39.508", "Si 2.109 6.350 39.981", "Si 3.740 4.859 38.265", "Si -4.591 10.529 41.111", "Pt -3.806 10.092 38.690", "Pt -0.753 9.310 41.949", "Pt 1.087 7.320 42.585", "Pt -2.132 7.778 39.494", "Si -1.748 10.164 39.949", "Si -0.088 8.738 38.258", "Si -0.755 6.728 41.108", "Si 6.038 9.318 37.501", "Pt -2.739 3.463 39.058", "Pt 0.606 2.972 42.001", "Pt -5.290 8.627 42.569", "Pt -0.483 1.854 39.667", "Si -0.611 4.237 40.066", "Si 1.564 1.822 38.108", "Si -7.222 8.011 41.266", "Si 2.033 13.358 37.536", "Pt -6.547 7.315 39.065", "Pt -3.389 6.690 41.875", "Pt -1.451 4.789 42.484", "Si -4.453 7.938 39.997", "Si -2.215 5.683 38.151", "Si -3.489 4.249 41.149", "Pt 2.264 8.470 38.983", "Pt 5.771 8.152 41.946", "Pt -0.234 13.695 42.609", "Pt 4.494 6.758 39.697", "Si 4.357 9.133 40.195", "Si 6.459 7.060 38.195", "Si -2.095 13.064 41.233", "Pt -1.598 12.302 38.996", "Pt 1.892 11.986 41.955", "Pt 3.638 9.868 42.587", "Pt 0.654 10.643 39.713", "Si 0.496 13.011 40.188", "Si 2.595 11.126 38.342", "Si 1.773 9.237 41.227", "Si 1.165 4.891 43.258", "Pt -0.154 6.008 44.914", "Pt 3.211 5.586 47.955", "Pt -2.737 11.175 48.561", "Pt 1.944 4.250 45.627", "Si 1.220 4.907 49.340", "Si 1.852 6.658 46.273", "Si 3.841 4.803 44.258", "Si -4.641 10.587 47.260", "Pt -0.097 6.026 50.924", "Pt 1.828 4.101 51.614", "Si 1.853 6.643 52.270", "Si 3.778 4.718 50.268", "Si -2.737 8.671 43.203", "Pt -3.993 9.844 44.934", "Pt -0.635 9.436 47.956", "Pt 1.109 7.326 48.557", "Pt -1.909 8.081 45.610", "Si -2.631 8.755 49.337", "Si -2.002 10.489 46.275", "Si -0.016 8.648 44.250", "Si -0.800 6.741 47.256", "Pt -3.946 9.876 50.924", "Pt -2.021 7.951 51.614", "Si -1.996 10.492 52.270", "Si -0.071 8.567 50.268", "Si -1.404 2.366 43.216", "Pt -2.714 3.455 44.885", "Pt 0.645 3.017 47.959", "Pt -5.308 8.605 48.561", "Pt -0.613 1.698 45.609", "Si -1.346 2.341 49.339", "Si -0.722 4.101 46.263", "Si 1.294 2.256 44.241", "Si -7.219 8.039 47.262", "Pt -2.663 3.460 50.924", "Pt -0.738 1.535 51.614", "Si -0.713 4.076 52.270", "Si 1.212 2.151 50.268", "Si -5.297 6.191 43.237", "Pt -6.585 7.283 44.915", "Pt -3.208 6.861 47.957", "Pt -1.457 4.755 48.557", "Pt -4.468 5.541 45.592", "Si -5.197 6.188 49.341", "Si -4.574 7.943 46.271", "Si -2.571 6.098 44.188", "Si -3.363 4.194 47.247", "Pt -6.513 7.309 50.924", "Pt -4.588 5.385 51.614", "Si -4.563 7.926 52.270", "Si -2.638 6.001 50.268", "Si 3.737 7.454 43.221", "Pt 2.404 8.555 44.925", "Pt 5.777 8.159 47.954", "Pt -0.178 13.740 48.551", "Pt 4.525 6.826 45.604", "Si 3.786 7.479 49.333", "Si 4.422 9.238 46.248", "Si 6.399 7.413 44.230", "Si -2.083 13.161 47.250", "Pt 2.470 8.593 50.924", "Pt 4.395 6.668 51.614", "Si 4.420 9.209 52.270", "Si 6.345 7.284 50.268", "Si -0.152 11.267 43.215", "Pt -1.460 12.380 44.933", "Pt 1.931 12.009 47.949", "Pt 3.676 9.900 48.542", "Pt 0.671 10.666 45.599", "Si -0.060 11.325 49.337", "Si 0.550 13.070 46.258", "Si 2.553 11.247 44.225", "Si 1.770 9.313 47.250", "Pt -1.380 12.442 50.924", "Pt 0.545 10.517 51.614", "Si 0.570 13.059 52.270", "Si 2.495 11.134 50.268"], "doped": ["Si 7.388 7.701 7.818", "Si 0.037 1.927 9.103", "Si -5.741 5.773 10.462", "Si -5.775 7.697 11.821", "Si 3.849 11.544 13.181", "Si -3.844 5.769 14.542", "Si -1.918 1.916 15.902", "Si -1.916 3.840 17.263", "Si -0.311 3.851 7.818", "Si 0.037 5.776 9.103", "Si -5.741 9.623 10.462", "Si 1.924 3.847 11.821", "Si -3.850 7.694 13.181", "Si -3.844 9.618 14.542", "Si -1.918 5.766 15.902", "Si -1.916 7.690 17.262", "Si 3.539 11.551 7.818", "Si -3.813 5.776 9.103", "Si -1.892 1.923 10.462", "Si -1.926 3.847 11.821", "Si 7.699 7.694 13.181", "Si 0.005 1.919 14.541", "Si -5.768 5.766 15.902", "Si -5.766 7.690 17.262", "Si -4.161 7.701 7.818", "Si -3.813 9.626 9.103", "Si -1.892 5.773 10.462", "Si -1.926 7.697 11.821", "Si -0.001 3.845 13.181", "Si 0.005 5.769 14.541", "Si 1.931 1.916 15.902", "Si 1.933 3.840 17.263", "Si 3.538 3.851 7.818", "Si 3.886 5.776 9.103", "Si -1.892 9.623 10.462", "Si -1.926 11.547 11.821", "Si -0.001 7.694 13.181", "Si 0.005 9.618 14.541", "Si 1.931 5.766 15.902", "Si 1.933 7.690 17.262", "Si 3.538 7.701 7.818", "Si 3.886 9.626 9.103", "Si -1.892 13.472 10.462", "Si 5.773 7.697 11.821", "Si -0.001 11.544 13.181", "Si 0.005 13.468 14.541", "Si 1.931 9.616 15.902", "Si 1.933 11.539 17.263", "Si -0.311 7.701 7.818", "Si 0.037 9.626 9.103", "Si 1.958 5.773 10.462", "Si 1.924 7.697 11.821", "Si 3.849 3.845 13.181", "Si 3.855 5.769 14.542", "Si -1.918 9.616 15.902", "Si -1.916 11.540 17.263", "Si -0.311 11.551 7.818", "Si 0.037 13.476 9.103", "Si 1.958 9.623 10.462", "Si 1.924 11.547 11.821", "Si 3.849 7.694 13.181", "Si 3.855 9.618 14.542", "Si 5.781 5.766 15.902", "Si 5.783 7.690 17.262", "H 5.915 7.701 7.615", "H -7.444 7.701 6.445", "H 0.256 3.851 6.445", "H -1.784 3.851 7.615", "H -3.594 3.851 6.445", "H 2.065 11.551 7.615", "H -3.594 7.701 6.445", "H -5.634 7.701 7.615", "H 2.065 3.851 7.615", "H -3.594 11.551 6.445", "H 4.105 7.701 6.445", "H 2.065 7.701 7.615", "H 0.256 7.701 6.445", "H -1.784 7.701 7.615", "H 0.256 11.551 6.445", "H -1.784 11.551 7.615", "Si 0.009 -0.012 18.623", "Si 0.012 1.911 19.984", "Si -5.761 5.758 21.345", "Si -5.757 7.682 22.706", "Si -3.832 3.830 24.067", "Si -3.829 5.754 25.428", "Si -1.897 1.903 26.785", "Si -1.891 3.828 28.146", "Si 0.023 15.369 29.500", "Si 0.009 3.837 18.624", "Si 0.013 5.762 19.984", "Si 1.938 1.908 21.343", "Si 1.942 3.832 22.702", "Si -3.832 7.681 24.068", "Si -3.827 9.606 25.429", "Si -1.897 5.750 26.782", "Si -1.897 7.668 28.148", "Si 0.024 3.815 29.528", "Si -3.840 3.837 18.623", "Si -3.838 5.761 19.983", "Si -1.912 1.908 21.345", "Si -1.909 3.833 22.705", "Si 0.018 -0.021 24.065", "Si 0.023 1.905 25.422", "Si -5.756 5.748 26.785", "Si -5.753 7.675 28.139", "Si 3.875 11.507 29.485", "Si -3.840 7.687 18.622", "Si -3.837 9.610 19.983", "Si -1.912 5.758 21.344", "Si -1.910 7.682 22.704", "Si 0.019 3.831 24.063", "Si 0.024 5.754 25.424", "Si 1.947 1.904 26.785", "Si 1.944 3.821 28.156", "Si -3.829 7.652 29.495", "Si 3.859 3.838 18.623", "Si 3.862 5.762 19.983", "Si -1.912 9.608 21.344", "Si -1.910 11.533 22.703", "Si 0.016 7.679 24.063", "Si 0.013 9.603 25.424", "Si 1.943 5.750 26.795", "Si 1.947 7.682 28.149", "Si 3.870 3.824 29.516", "Si 3.859 7.687 18.622", "Si 3.863 9.611 19.983", "Si 5.787 5.760 21.345", "Si 5.788 7.683 22.708", "Si 0.015 11.527 24.062", "Si 0.019 13.450 25.423", "Si 1.934 9.603 26.785", "Si 1.936 11.524 28.149", "Si 3.883 7.685 29.495", "Si 0.009 7.687 18.623", "Si 0.012 9.611 19.984", "Si 1.939 5.759 21.345", "Si 1.941 7.684 22.705", "Si 3.866 3.830 24.065", "Si 3.864 5.752 25.427", "Si -1.904 9.602 26.796", "Si -1.904 11.531 28.155", "Si 0.026 7.676 29.516", "Si 0.009 11.537 18.624", "Si 0.012 13.461 19.985", "Si 1.939 9.608 21.343", "Si 1.941 11.531 22.705", "Si 3.864 7.681 24.071", "Si 3.868 9.607 25.432", "Si 5.792 5.747 26.780", "Si 5.802 7.670 28.135", "Si 0.016 11.547 29.526", "Si 0.000 1.871 30.879", "Si 1.971 13.423 32.266", "Si -5.707 7.651 33.619", "Si -3.776 3.850 35.011", "Si -3.679 5.848 36.283", "Si 0.039 5.749 30.880", "Si -5.760 9.542 32.193", "Si 1.983 3.775 33.502", "Si -3.751 7.777 34.979", "Si -3.195 9.681 36.312", "Si -3.843 5.713 30.846", "Si 5.800 9.586 32.297", "Si -1.858 3.836 33.632", "Si -7.652 7.617 34.957", "Si 0.219 1.948 36.138", "Si -3.827 9.573 30.848", "Si -1.922 5.701 32.185", "Si -1.917 7.611 33.516", "Si 0.133 3.922 34.927", "Si 0.661 5.804 36.302", "Si 3.875 5.772 30.856", "Si -1.909 9.585 32.211", "Si -1.927 11.558 33.512", "Si -0.013 7.609 34.880", "Si -0.752 9.488 36.107", "Si 3.910 9.601 30.868", "Si 5.781 5.811 32.234", "Si 5.733 7.680 33.716", "Si -0.027 11.389 34.878", "Si 0.126 13.280 36.208", "Si 0.026 9.613 30.866", "Si 1.977 5.769 32.242", "Si 1.942 7.742 33.586", "Si 3.871 3.802 34.892", "Si 3.109 5.664 36.152", "Si 0.033 13.478 30.902", "Si 1.980 9.615 32.193", "Si 1.980 11.478 33.625", "Si 3.752 7.711 35.124", "Si 3.763 9.722 36.546", "Pt 0.110 6.277 38.625", "Pt 3.131 5.536 41.972", "Pt -2.791 11.159 42.599", "Pt 1.743 3.955 39.479", "Si 2.154 6.291 39.917", "Si 3.761 4.849 38.267", "Si -4.578 10.513 41.088", "Pt -3.802 10.058 38.657", "Pt -0.759 9.331 41.940", "Pt 1.072 7.339 42.594", "Pt -2.125 7.766 39.477", "Si -1.722 10.125 39.897", "Si -0.074 8.731 38.224", "Si -0.749 6.737 41.105", "Si 5.999 9.585 37.435", "Pt -2.713 3.500 39.091", "Pt 0.639 3.011 42.001", "Pt -5.291 8.626 42.570", "Pt -0.409 1.889 39.675", "Si -0.592 4.297 40.089", "Si 1.593 1.795 38.053", "Si -7.206 8.002 41.274", "Si 2.046 13.345 37.531", "Pt -6.562 7.296 39.041", "Pt -3.372 6.715 41.884", "Pt -1.453 4.805 42.507", "Si -4.453 7.909 39.988", "Si -2.198 5.682 38.138", "Si -3.496 4.290 41.167", "Pt 2.244 8.450 39.001", "Pt 5.787 8.193 41.940", "Pt -0.239 13.707 42.616", "Pt 4.530 6.794 39.716", "Si 4.310 9.173 40.204", "Si 6.433 7.548 38.503", "Si -2.096 13.057 41.240", "Pt -1.608 12.265 39.042", "Pt 1.880 11.985 41.954", "Pt 3.631 9.881 42.585", "Pt 0.672 10.644 39.690", "Si 0.484 13.006 40.192", "Si 2.635 11.082 38.315", "Si 1.761 9.238 41.232", "Si 1.176 4.921 43.262", "Pt -0.155 6.016 44.926", "Pt 3.209 5.587 47.958", "Pt -2.737 11.180 48.558", "Pt 1.934 4.252 45.632", "Si 1.218 4.907 49.339", "Si 1.852 6.666 46.275", "Si 3.831 4.806 44.258", "Si -4.643 10.593 47.261", "Pt -0.097 6.026 50.924", "Pt 1.828 4.101 51.614", "Si 1.853 6.643 52.271", "Si 3.778 4.718 50.268", "Si -2.733 8.693 43.208", "Pt -4.001 9.851 44.933", "Pt -0.639 9.439 47.957", "Pt 1.109 7.329 48.557", "Pt -1.911 8.090 45.616", "Si -2.634 8.756 49.335", "Si -2.007 10.499 46.274", "Si -0.023 8.660 44.253", "Si -0.802 6.744 47.261", "Pt -3.946 9.876 50.924", "Pt -2.021 7.951 51.614", "Si -1.996 10.492 52.271", "Si -0.071 8.567 50.268", "Si -1.387 2.395 43.208", "Pt -2.716 3.459 44.886", "Pt 0.640 3.015 47.959", "Pt -5.307 8.609 48.560", "Pt -0.616 1.700 45.599", "Si -1.349 2.338 49.338", "Si -0.726 4.105 46.266", "Si 1.293 2.263 44.237", "Si -7.222 8.047 47.260", "Pt -2.663 3.460 50.924", "Pt -0.738 1.535 51.614", "Si -0.713 4.076 52.271", "Si 1.212 2.151 50.268", "Si -5.297 6.198 43.227", "Pt -6.586 7.284 44.915", "Pt -3.212 6.861 47.955", "Pt -1.459 4.756 48.559", "Pt -4.473 5.541 45.588", "Si -5.202 6.188 49.339", "Si -4.579 7.945 46.269", "Si -2.574 6.115 44.198", "Si -3.366 4.199 47.246", "Pt -6.513 7.309 50.924", "Pt -4.588 5.385 51.614", "Si -4.563 7.926 52.271", "Si -2.638 6.001 50.268", "Si 3.743 7.474 43.211", "Pt 2.405 8.565 44.925", "Pt 5.770 8.157 47.949", "Pt -0.175 13.749 48.552", "Pt 4.514 6.827 45.599", "Si 3.786 7.481 49.334", "Si 4.419 9.244 46.248", "Si 6.391 7.421 44.228", "Si -2.084 13.172 47.252", "Pt 2.470 8.593 50.924", "Pt 4.395 6.668 51.614", "Si 4.420 9.209 52.271", "Si 6.345 7.284 50.268", "Si -0.165 11.276 43.216", "Pt -1.460 12.393 44.933", "Pt 1.923 12.009 47.946", "Pt 3.676 9.907 48.543", "Pt 0.664 10.668 45.602", "Si -0.063 11.327 49.337", "Si 0.547 13.077 46.258", "Si 2.545 11.252 44.228", "Si 1.769 9.318 47.252", "Pt -1.380 12.442 50.924", "Pt 0.545 10.517 51.614", "Si 0.570 13.059 52.271", "Si 2.495 11.134 50.268", "H 6.653 5.317 37.224"]}, "notes_on_the_results": {"warnings": ["In r²SCAN the Fermi level of the clean cell lies at or past a band edge of Si. Carriers then limit the shift, which depends on the method's gap and the slab's thickness.", "Inside PtSi, r²SCAN puts H 0.77 eV lower in place of Si, so the main value from there isn't counted from its lowest site."]}, "run_times": ["r²SCAN relaxation in our DFT code, 38 runs (313 to 314 atoms): 621 to 2,217 s each on 16 vCPUs (AMD EPYC, Intel Xeon).", "search of the dopant's sites with the learned potential PET-MAD (313 atoms): 2,941 s on 16 vCPUs (AMD EPYC).", "r²SCAN single point in our DFT code, 10 runs (2 to 314 atoms): 3 to 389 s each on 16 vCPUs (AMD EPYC).", "r²SCAN relaxation in our DFT code, 2 runs (314 atoms): 1,249 to 2,760 s each on 32 vCPUs (AMD EPYC).", "r²SCAN single point in our DFT code, 10 runs (313 to 314 atoms): 463 to 575 s each on 32 vCPUs (AMD EPYC).", "HSE06 single point in our DFT code, 8 runs (313 to 314 atoms): 331 to 1,265 s each on 60 vCPUs (AMD EPYC, Intel Xeon).", "r²SCAN band edges of a bulk crystal in our DFT code, 2 runs (2 atoms): 5 s each on 16 vCPUs (AMD EPYC).", "HSE06 band edges of a bulk crystal in our DFT code (2 atoms): 7 s on 16 vCPUs (AMD EPYC)."]}